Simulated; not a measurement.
{"formula": "Yb4Os7Ge6", "space_group": "Im-3m", "property": "Mössbauer parameters", "of": {"nucleus": "189Os"}, "method": {"name": "r²SCAN", "program": "dft", "known_error": "These runs use the DFT code's usual PAW data, as the ground state did."}, "notes": ["The parameters are for atoms at rest. Velocities are for the γ ray of 36.2 keV. The coupling is eQVzz, for the ground level's tabulated quadrupole moment Q of +860 mb (Stone, IAEA, INDC(NDS)-0833, 2021). A site's number counts its element's sites in the structure's order.", "The hyperfine field rests on the calculated magnetic order, leaves out its orbital and dipolar parts, which can be as large, and isn't given as a value. It has hardly been tested at this nucleus, and may be several times off.", "The isomer shift is against a source of ¹⁸⁹Ir, from the density at the nucleus by a straight line that is fitted to the measured shifts of 5 sites. So few sites, none of them in an alloy, make the known error itself unsure, and three of them are complex ions, which we calculated in salts of our own choice. We haven't compared this nucleus's calculated couplings with measured ones.", "Spin–orbit coupling is left out, which can move the gradients at and beside Yb and Os. In our tests it moved some heavy elements' by next to nothing, and Bi's in Bi₂Se₃ by over half.", "The gradients are those of the magnetic state, whose order, uneven filling of the orbitals or slight distortion can give a site a gradient or an asymmetry that the structure's symmetry forbids.", "A range runs over a site's atoms, which the magnetic state makes differ.", "The remaining notes are on the crystal's structure and ground state.", "r²SCAN binds trivalent Yb too weakly, by about 0.6 eV for each Yb atom beyond its usual error, and divalent YbCl₂ by 0.4, in our tests against measurement. It also puts Yb's filled 4f levels too high, which narrows the gap of a compound of divalent Yb or closes it.", "r²SCAN can give a metal moments that are too large, or that the real one lacks, and can choose the wrong order."], "caution": "The crystal's structure or ground state is in some doubt; see the notes after the results.", "structure": {"cell": {"a": 8.271}, "sites": [["Yb", "8c", 0.25, 0.25, 0.25], ["Os", "2a", 0, 0, 0], ["Os", "12d", 0.25, 0, 0.5], ["Ge", "12e", 0.3097, 0, 0]], "relaxed_in": "r²SCAN", "starting_structure": "a calculated one from the Materials Project"}, "values": {"sites": {"Os1": {"isomer_shift_mm_per_s": 0.72, "quadrupole_coupling_mm_per_s": -0.06, "Vzz_1e21_V_per_m2": -0.081, "asymmetry": 0, "Vzz_axis": "along ⟨100⟩ (towards a neighbouring Ge)", "contact_hyperfine_field_T": null}, "Os2": {"isomer_shift_mm_per_s": -0.17, "quadrupole_coupling_mm_per_s": -4.83, "Vzz_1e21_V_per_m2": -6.78, "asymmetry": {"from": 0.0, "to": 0.06}, "Vzz_axis": "along ⟨100⟩", "contact_hyperfine_field_T": null}}, "mean_isomer_shift_mm_per_s": -0.04}, "ground_state": {"method": "r²SCAN", "program": "dft", "energy_above_hull_meV_per_atom": 71, "magnetic_order": "antiferromagnetic"}, "notes_on_the_results": {"notes": ["At Os1 the calculation gives a contact hyperfine field of zero.", "At Os2 the calculation gives a contact hyperfine field of zero.", "By Löwdin's projections in the DFT code, Os1's d orbitals hold 7.17 electrons, and dxy + dx²−y² − (dxz + dyz)/2 − dz² is 0.00, with z along the axis of Vzz; Os2's d orbitals hold 7.04 electrons, and dxy + dx²−y² − (dxz + dyz)/2 − dz² is +0.23, with z along the axis of Vzz. These counts move charge from anions to cations, so they compare only between sites with like neighbours, and to about 0.03 electron. A positive imbalance makes Vzz more positive, but uneven p orbitals, which aren't counted, often outweigh it.", "The structure's symmetry would allow no gradient at Os1, but the magnetic order, or a distortion too slight to be shown, breaks that symmetry.", "The remaining notes are on the crystal's structure and ground state.", "Spin–orbit coupling takes the ground state's density of states at the Fermi level from 0.77 to 1.12 per eV per atom. So large a change may come from a sharp peak, and is then unreliable."]}, "run_times": {"this_property": ["r²SCAN single point with electric field gradients (34 atoms, 256 k-points, spin-polarised): 4.3 min on 16 vCPUs (Intel Xeon).", "r²SCAN single point with electric field gradients on a coarser k-mesh as a check (34 atoms, 5×5×5 k-mesh, spin-polarised): 12 min on 4 vCPUs (Intel Xeon).", "r²SCAN single point (34 atoms, 256 k-points, spin-polarised): 2.8 min on 16 vCPUs (AMD EPYC).", "Together these used 2.7 vCPU-hours."]}}